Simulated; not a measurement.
{"formula": "LaZrAs2", "space_group": "R-3m", "property": "optical response and colour of a metal", "method": {"name": "r²SCAN", "program": "dft", "known_error": "In our tests on 21 metals, its reflectance near 633 nm missed the measured one by 4 percentage points in the median, but by 19 to 28 in copper, TiN and AuAl₂, and in an earlier test by 38 in VN."}, "notes": ["The spectrum is that of independent particles, without local fields or spin–orbit coupling. The free electrons' damping isn't calculated, but taken as 0.1 eV. The transitions between bands are smeared by 0.1 eV, and their lifetimes, which would smooth peaks and dips, are left out.", "A reflectance is a flat surface's at normal incidence, and the colour is that of its mirror reflection in daylight. They and ε are means over polarisations. The film is free-standing and has that mean ε, and the sunlight is AM1.5G. The sphere is far smaller than the wavelength, and a value for a range is a mean over photon energy.", "r²SCAN misplaces the f levels of La, so the transitions from or to them are unreliable.", "The lowest plasmon is taken as the first energy at which ε₁ rises through zero with an ε₂ under 2, or under 5 if that zero is sharp. The strongest peak of energy loss can lie far higher. Over 8 eV ε₁ often grazes zero, so the plasmon can be many eV wide, and another zero could have counted. Its energy hasn't been tested against measurement."], "values": {"unscreened_plasma_energy_of_free_electrons_eV": 4.24, "least_unscreened_plasma_energy_over_polarisations_eV": 4.07, "polarisation_of_plasmon_and_onset": "none, as they are those of the mean ε", "lowest_plasmon_eV": 11.44, "interband_onset_eV": null, "reflectance_percent": {"450 nm": 36, "550 nm": 39, "633 nm": 35, "650 nm": 35}, "permittivity_at_633_nm": {"ε1": 9.0, "ε2": 9.3}, "interband_ε2": {"0.5 eV": 13, "0.75 eV": 8.2, "1 eV": 8.1, "1.25 eV": 6.2, "1.5 eV": 5.8, "2 eV": 9.4, "3 eV": 10, "5 eV": 10}, "colour_CIELAB": {"L*": 68, "a*": -3, "b*": 2, "C*": 4}, "sunlight_absorbed_by_an_opaque_piece_percent": 58, "daylight_through_a_10_nm_film_percent": 37, "width_of_hyperbolic_range_eV": 0.0, "absorption_of_a_small_sphere_in_water_um2_per_um3": {"400 to 700 nm": 12, "700 to 1350 nm": 11}, "mean_interband_ε2_from_800_to_2500_nm": 7.5}, "structure": {"cell": {"a": 4.066, "c": 20.396}, "sites": [["La", "3a", 0, 0, 0], ["Zr", "3b", 0, 0, 0.5], ["As", "6c", 0, 0, 0.2401]], "relaxed_in": "r²SCAN", "starting_structure": "a calculated one from the Alexandria database"}, "ground_state": {"method": "r²SCAN", "program": "dft", "energy_above_hull_meV_per_atom": 31, "magnetic_order": "none"}, "notes_on_the_results": {"notes": ["The free electrons' plasma energy is 4.24 eV (4.3 across c and 4.1 along c). The mean ε₁ first rises through zero at 1.25 eV, but with an ε₂ of 7.1 that is too damped to count as a plasmon. The lowest zero that is sharp, or has little loss, is the plasmon at 11.44 eV.", "Up to 8 eV, the mean ε₂ of the transitions between bands has a local peak of 12 at 3.4 eV. It is already over 1 at 0.3 eV, the lowest energy that is looked at, so no onset is given. A clear window, in which it stays under 1 just above the plasmon, is looked for only where the plasmon lies under 5 eV.", "At 633 nm, depending on the polarisation, it reflects 37% across c and 33% along c, a contrast of 4 points.", "Between 0.5 and 5 eV, a small sphere of it in water absorbs with its most prominent peak at 1.19 eV, where its cross-section for each volume is 16 μm² per μm³ and ε is −1.5 + 7.1i for the polarisation that absorbs most. By 5 eV that cross-section has risen further, to 44. The sphere's plasmon needs ε₁ near −3.5 and a small ε₂.", "From 4.97 eV to 5.92 eV, ε₁ is negative for one polarisation and positive for another. But to count as hyperbolic it has to be larger in size than ε₂ in both, and no such range is 0.05 eV wide. Within that stretch it comes nearest at 5.34 eV, where ε is −1.5 + 9.6i across c and 1.6 + 9.9i along c."]}, "run_times": {"this_property": ["r²SCAN single point with independent-particle optics (4 atoms, 784 k-points, 72 bands, k·p interpolation between the k-points): 40 s on 4 vCPUs (AMD EPYC)."]}}